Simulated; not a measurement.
{"formula": "Hg2GeSe4", "space_group": "I-4", "property": "lattice thermal conductivity", "of": {"temperature_K": 300}, "method": {"name": "the phonons' Boltzmann equation with three-phonon, four-phonon and isotope scattering, and wave-like tunnelling between branches, on forces from r²SCAN+rVV10", "program": "The DFT code, phono3py 4.13 and FourPhonon 1.3, with our own scripts for the force constants", "known_error": "In our test of r²SCAN near 300 K on 44 crystals that are bonded in three dimensions, it lay typically 13% above single crystals' measured values and 50% above polycrystals', and one in ten was off by a factor of 2."}, "notes": ["The conductivity is a mean over directions, for the perfect lattice as it is at 0 K, whether or not that survives to this temperature.", "The force constants were fitted to the forces in 206 randomly displaced supercells, with Born charges found by perturbation theory with r²SCAN.", "The strongest bonds set the cubic forces' share, which says little of a loosely held atom.", "The carriers' medians are weighted by the heat that each mode carries, and that of the free path needn't be the product of the other two. These medians follow whichever modes still carry the heat, so more scattering can raise them.", "Branches are counted from the lowest at each wavevector.", "The phonons' mesh has 1,694 wavevectors, and a listed mode's share of the heat is that of all its equivalent wavevectors together. The modes nearest Γ also stand for the longer waves that the mesh misses, so their shares, and those of the lowest frequencies, depend on the mesh. The four-phonon rates are sampled at random, so the lifetime and share of a mode that is scattered mostly that way can be far off.", "Tunnelling between branches is in the conductivity, and is left out of the shares of the heat and of the medians.", "An element's sites are numbered in the order in which the structure lists them.", "Wavevectors q are in the reciprocal axes of the conventional cell.", "The values leave out spin–orbit coupling.", "The remaining notes are on the crystal's structure and ground state.", "Without spin–orbit coupling, a narrow gap in r²SCAN+rVV10 of a compound of Sb, Te, Hg or Tl can be too wide as well as too narrow.", "With spin–orbit coupling a gap in r²SCAN+rVV10 is usually too narrow, so it needn't be nearer the real one than the gap without."], "values": {"conductivity_W_per_m_K": 1.1, "conductivity_by_axis_W_per_m_K": {"a": 1.2, "b": 1.2, "c": 0.89}, "isotopically_pure_conductivity_W_per_m_K": 1.1, "conductivity_in_100_nm_grains_W_per_m_K": 0.66, "conductivity_by_axis_within_one_100_nm_grain_W_per_m_K": {"a": 0.77, "b": 0.77, "c": 0.46}, "frequency_below_which_heat_is_carried_in_100_nm_grains_cm-1": {"50%": 25, "90%": 52}, "percent_of_heat_by_the_lowest_three_branches_in_100_nm_grains": 67, "lattice_thermal_diffusivity_mm2_per_s": 0.72, "isochoric_heat_capacity_MJ_per_m3_K": 1.5, "heat_carriers": {"median_free_path_nm": 60, "median_speed_km_per_s": 1.5, "median_lifetime_ps": 32, "percent_of_heat_capacity_that_carries_half_the_heat": 0.27}, "frequency_below_which_heat_is_carried_cm-1": {"50%": 19, "90%": 46}, "percent_of_heat_by_frequency_cm-1": {"0 to 10": 14, "10 to 20": 42, "20 to 30": 20, "30 to 40": 7, "40 to 50": 10, "50 to 60": 2, "60 to 70": 1, "over 70": 5}, "percent_of_heat_by_branch": {"1": 27, "2": 26, "3": 28, "4": 4, "5": 6, "6": 4, "7 to 21": 6}, "modes_that_carry_the_most_heat": [{"branch": 3, "at": "q = (1/11, 0, 0)", "equivalent_wavevectors": 4, "frequency_cm-1": 15, "speed_km_per_s": 2.9, "lifetime_ps": 72, "percent_of_heat": 6.3}, {"branch": 3, "at": "q = (1/11, 0, 1/7)", "equivalent_wavevectors": 8, "frequency_cm-1": 19, "speed_km_per_s": 2.7, "lifetime_ps": 49, "percent_of_heat": 5.9}, {"branch": 2, "at": "q = (1/11, 0, 0)", "equivalent_wavevectors": 4, "frequency_cm-1": 10, "speed_km_per_s": 1.9, "lifetime_ps": 140, "percent_of_heat": 5.4}, {"branch": 3, "at": "q = (0, 0, 1/7)", "equivalent_wavevectors": 2, "frequency_cm-1": 11, "speed_km_per_s": 2.5, "lifetime_ps": 180, "percent_of_heat": 4.2}, {"branch": 1, "at": "q = (1/11, 0, 0)", "equivalent_wavevectors": 4, "frequency_cm-1": 8, "speed_km_per_s": 1.7, "lifetime_ps": 120, "percent_of_heat": 3.8}, {"branch": 1, "at": "q = (1/11, 0, 1/7)", "equivalent_wavevectors": 8, "frequency_cm-1": 9, "speed_km_per_s": 1.3, "lifetime_ps": 120, "percent_of_heat": 3.6}, {"branch": 2, "at": "q = (1/11, 0, 1/7)", "equivalent_wavevectors": 8, "frequency_cm-1": 14, "speed_km_per_s": 1.9, "lifetime_ps": 45, "percent_of_heat": 2.8}, {"branch": 1, "at": "q = (0, 0, 1/7)", "equivalent_wavevectors": 2, "frequency_cm-1": 7, "speed_km_per_s": 1.6, "lifetime_ps": 250, "percent_of_heat": 2.6}], "heat_capacity_weighted_anharmonic_linewidth_percent_of_frequency": 3.7, "cubic_forces_at_classical_thermal_displacements_percent_of_harmonic": 21, "four_phonon_percent_of_heat_carrying_phonons_scattering": 19, "tunnelling_percent_of_conductivity": 7}, "structure": {"cell": {"a": 5.723, "c": 11.285}, "sites": [["Hg", "2a", 0, 0, 0], ["Hg", "2c", 0, 0.5, 0.25], ["Ge", "2b", 0, 0, 0.5], ["Se", "8g", 0.1909, 0.2611, 0.632]], "relaxed_in": "r²SCAN+rVV10", "starting_structure": "a measured one from the Crystallography Open Database"}, "ground_state": {"method": "r²SCAN+rVV10", "program": "dft", "energy_above_hull_meV_per_atom": 0, "magnetic_order": "none"}, "notes_on_the_results": {"notes": ["The conductivity would be 24% higher without four-phonon scattering, and unchanged in the relaxation-time approximation.", "Our own correction for the longest sound waves, which phono3py's mesh samples poorly, gives 16% of the conductivity.", "The grains' walls are taken to scatter every phonon. The conductivity in grains includes 0.07 W/(m K) of tunnelling, which was calculated again with the walls' scattering added to the modes' widths. The values by axis within one grain include tunnelling.", "Tunnelling isn't calculated again for the mean values without four-phonon scattering and with one isotope of each element, but is held at 0.07 W/(m K).", "By the fitted force constants, the lowest optical mode at Γ is 35 cm⁻¹, moving the atoms mostly perpendicular to c, with 80% of its kinetic energy on Hg (42% on Hg1 and 38% on Hg2) and 19% on Se; and the lowest mode of the waves that double the cell, at q = (1/2, 1/2, 0), is 26 cm⁻¹, with 76% of its kinetic energy on Hg (54% on Hg2 and 23% on Hg1) and 22% on Se. Under 40 cm⁻¹ the fit can be off by tens of cm⁻¹, and can hide a weak instability. A mode can be low because its atoms are heavy, so these shares needn't show which atom is held most loosely.", "A separate calculation of its harmonic spectrum, by frozen waves, found no imaginary mode at its own wavevectors.", "The remaining notes are on the crystal's structure and ground state.", "An estimate puts this formula's other structure higher. It rests on a stored DFT result in the DFT code's r²SCAN, shifted by a fit to the scale of the DFT code's r²SCAN+rVV10. Only the shift depends on a structure that a learned potential relaxed."]}, "run_times": {"this_property": ["Drawing of randomly displaced supercells: 1 s on 4 vCPUs (AMD EPYC).", "r²SCAN+rVV10 single point, 154 runs: from 8 s (28 atoms, 9 k-points) to 23 s (35 atoms, 16 k-points) on 16 vCPUs (AMD EPYC), summing to 32 min.", "r²SCAN+rVV10 single point, 56 runs: from 16 s (21 atoms, 9 k-points) to 31 s (28 atoms, 2×2×2 k-mesh) on 4 vCPUs (AMD EPYC), summing to 21 min.", "r²SCAN DFPT permittivity and Born charges with their ground state (7 atoms, 200 k-points, further k-points of its own for the field's response): 47 s on 16 vCPUs (AMD EPYC).", "phono3py and FourPhonon, phonon Boltzmann transport with three-phonon scattering and randomly sampled four-phonon processes, after a fit of force constants to given forces (7 atoms, 1,694 three-phonon q-points): 4.6 min on 16 vCPUs (AMD EPYC).", "Together these used 11 vCPU-hours."]}}